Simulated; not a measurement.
{"formula": "ZrTi2Rh3", "space_group": "P4/mmm", "property": "optical response and colour of a metal", "method": {"name": "r²SCAN", "program": "dft", "known_error": "In our tests on 21 metals, its reflectance near 633 nm missed the measured one by 4 percentage points in the median, but by 19 to 28 in copper, TiN and AuAl₂, and in an earlier test by 38 in VN."}, "notes": ["The spectrum is that of independent particles, without local fields or spin–orbit coupling. The free electrons' damping isn't calculated, but taken as 0.1 eV. The transitions between bands are smeared by 0.1 eV, and their lifetimes, which would smooth peaks and dips, are left out.", "A reflectance is a flat surface's at normal incidence, and the colour is that of its mirror reflection in daylight. They and ε are means over polarisations. The film is free-standing and has that mean ε, and the sunlight is AM1.5G. The sphere is far smaller than the wavelength, and a value for a range is a mean over photon energy. The dip is the lowest clear local minimum from 390 to 750 nm, and its place is only rough.", "These are the figures of the magnetic order that is given, and can change much with that order. The plasma energy and colour can be far off if the moments are false.", "The lowest plasmon is taken as the first energy at which ε₁ rises through zero with an ε₂ under 2, or under 5 if that zero is sharp. The strongest peak of energy loss can lie far higher. Over 8 eV ε₁ often grazes zero, so the plasmon can be many eV wide, and another zero could have counted. Its energy hasn't been tested against measurement."], "caution": "The crystal's structure or ground state is in some doubt; see the notes after the results.", "values": {"unscreened_plasma_energy_of_free_electrons_eV": 3.62, "least_unscreened_plasma_energy_over_polarisations_eV": 2.29, "polarisation_of_plasmon_and_onset": "across c", "lowest_plasmon_eV": 10.79, "interband_onset_eV": null, "reflectance_percent": {"450 nm": 45, "550 nm": 49, "633 nm": 55, "650 nm": 56}, "permittivity_at_633_nm": {"ε1": -1.2, "ε2": 20}, "dip_in_reflectance": {"wavelength_nm": 460, "reflectance_percent": 45}, "interband_ε2": {"0.5 eV": 67, "0.75 eV": 58, "1 eV": 39, "1.25 eV": 36, "1.5 eV": 30, "2 eV": 19, "3 eV": 19, "5 eV": 12}, "plasmonic_quality_−ε1/ε2_at_633_nm": 0.06, "colour_CIELAB": {"L*": 76, "a*": 3, "b*": 4, "C*": 5}, "sunlight_absorbed_by_an_opaque_piece_percent": 42, "daylight_through_a_10_nm_film_percent": 25, "width_of_hyperbolic_range_eV": 0.0, "absorption_of_a_small_sphere_in_water_um2_per_um3": {"400 to 700 nm": 12, "700 to 1350 nm": 4.5}, "mean_interband_ε2_from_800_to_2500_nm": 44}, "structure": {"cell": {"a": 3.035, "c": 10.214}, "sites": [["Zr", "1a", 0, 0, 0], ["Ti", "2g", 0, 0, 0.3412], ["Rh", "1d", 0.5, 0.5, 0.5], ["Rh", "2h", 0.5, 0.5, 0.2006]], "relaxed_in": "r²SCAN", "starting_structure": "a calculated one from the Alexandria database"}, "ground_state": {"method": "r²SCAN", "program": "dft", "energy_above_hull_meV_per_atom": 28, "magnetic_order": "ferromagnetic", "kind_of_order_is_decided_in_this_method": false}, "notes_on_the_results": {"notes": ["The free electrons' plasma energy is 3.62 eV (4.1 across c and 2.3 along c). The plasmon is given for light polarised across c, where the crystal conducts best. That polarisation's ε₁ first rises through zero at 1.97 eV, but with an ε₂ of 20 that is too damped to count as a plasmon. The lowest zero that is sharp, or has little loss, is the plasmon at 10.79 eV.", "Up to 8 eV, the mean ε₂ of the transitions between bands has a local peak of 24 at 3.9 eV. For light polarised across c, the ε₂ of the transitions between bands is already over 1 at 0.3 eV, the lowest energy that is looked at, so no onset is given. A clear window, in which it stays under 1 just above the plasmon, is looked for only where the plasmon lies under 5 eV.", "At 633 nm, depending on the polarisation, it reflects 54% across c and 57% along c, a contrast of 2 points by the unrounded values.", "The absorption of a small sphere of it in water has no strong, clear peak between 0.5 and 5 eV, but rises to 42 μm² per μm³ by 5 eV. The sphere's plasmon needs ε₁ near −3.5 and a small ε₂.", "From 0.3 eV, the lowest energy that is looked at, to 0.81 eV, ε₁ is negative for one polarisation and positive for another, and that is the widest of several such stretches. But to count as hyperbolic it has to be larger in size than ε₂ in both, and no such range is 0.05 eV wide. Within that stretch it comes nearest at 0.57 eV, where ε is −37 + 62i across c and 23 + 77i along c.", "The remaining notes are on the crystal's structure and ground state.", "The magnetic order is undecided, since the lowest states are too close to rank with confidence. DFT often gives a metal weak moments that the real one lacks, so this one's may not be real."]}, "run_times": {"this_property": ["r²SCAN single point with independent-particle optics (6 atoms, 1,024 k-points, 104 bands, k·p interpolation between the k-points, spin-polarised): 3.2 min on 4 vCPUs (AMD EPYC)."]}}